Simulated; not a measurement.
{"formula": "TiFeCoSn", "space_group": "F-43m", "property": "Mössbauer parameters", "of": {"nucleus": "119Sn"}, "method": {"name": "r²SCAN", "program": "dft", "known_error": "In our tests its isomer shifts missed 27 measured ones by 0.12 mm/s on average, and its splittings were typically a quarter off, and too large for tin(II)."}, "notes": ["The parameters are for atoms at rest. Velocities are for the γ ray of 23.87 keV. The splitting has the sign of eQVzz, for the excited level's tabulated quadrupole moment Q of −132 mb (Stone, IAEA, INDC(NDS)-0833, 2021).", "The hyperfine field rests on the calculated magnetic order, leaves out its orbital and dipolar parts, and isn't given as a value. At Sb in Pd₂MnSb it was 15% too large (Phys. Rev. C 13, OSTI 7362589).", "The isomer shift is against CaSnO₃ or SnO₂, from the density at the nucleus by a straight line that is fitted to the measured shifts of 27 sites. How well it ranks similar crystals hasn't been tested.", "Spin–orbit coupling is left out, which can move the gradients at and beside Sn. In our tests it moved some heavy elements' by next to nothing, and Bi's in Bi₂Se₃ by over half.", "The gradients are those of the magnetic state, whose order, uneven filling of the orbitals or slight distortion can give a site a gradient or an asymmetry that the structure's symmetry forbids.", "The remaining notes are on the crystal's structure and ground state.", "r²SCAN puts the magnetic metals Cr, Fe and Co too low in energy beside many of their compounds, so one that has been made can seem unstable, most of all where that element is among its competing phases.", "r²SCAN can give a metal moments that are too large, or that the real one lacks, and can choose the wrong order."], "caution": "The crystal's structure or ground state is in some doubt; see the notes after the results.", "structure": {"cell": {"a": 6.079}, "sites": [["Ti", "4a", 0, 0, 0], ["Fe", "4c", 0.25, 0.25, 0.25], ["Co", "4d", 0.75, 0.75, 0.75], ["Sn", "4b", 0.5, 0.5, 0.5]], "relaxed_in": "r²SCAN", "starting_structure": "a calculated one from the Open Quantum Materials Database"}, "values": {"sites": {"Sn": {"isomer_shift_mm_per_s": 1.2, "quadrupole_splitting_mm_per_s": 0.08, "Vzz_1e21_V_per_m2": -1.02, "asymmetry": 0, "Vzz_axis": "along ⟨100⟩", "contact_hyperfine_field_T": null}}}, "ground_state": {"method": "r²SCAN", "program": "dft", "energy_above_hull_meV_per_atom": 57, "magnetic_order": "antiferromagnetic"}, "notes_on_the_results": {"notes": ["At Sn the calculation gives a contact hyperfine field of zero.", "By Löwdin's projections, Sn's valence shell holds 1.34 s and 3.37 p electrons, of which the p orbital along the axis of Vzz holds 1.12 electrons, and the two across it 1.12 each on average. These counts move charge from anions to cations, so they compare only between sites with like neighbours, and to about 0.03 electron. In our tests an imbalance of under 0.2 electron followed the gradient poorly. In a few test crystals an s electron was worth about +3.6 mm/s of shift, and a p electron −0.4.", "The structure's symmetry would allow no gradient at Sn, but the magnetic order, or a distortion too slight to be shown, breaks that symmetry.", "The remaining notes are on the crystal's structure and ground state.", "In its magnetic order, a distortion strains the crystal by up to 2.3%, which is averaged out in the structure that is given."]}, "run_times": {"this_property": ["r²SCAN single point with electric field gradients, 2 runs (8 atoms, spin-polarised): 68 s (1,694 k-points) and 1.7 min (3,528 k-points) on 16 vCPUs (AMD EPYC).", "r²SCAN single point (8 atoms, 768 k-points, spin-polarised): 2.0 min on 4 vCPUs (AMD EPYC).", "Together these used 54 vCPU-minutes."]}}